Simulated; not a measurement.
{"material": "Fe(110) on NbC(110) (rock salt structure)", "family": "metal films on conducting carbides and nitrides", "design": {"metal": "Fe(110)", "substrate": "NbC(110)"}, "interface": "Fe(110) on NbC(110) (rock salt structure)", "metal_structure": "bcc", "model": "A clean film on a clean face, at 0 K. It is strained to a common cell with at least six of its atoms to a layer, and never to a smaller one or a multiple of that, even where the two lattices match, so it usually meets the face at many different sites. The work of adhesion is the work to part them, or twice the metal's surface energy if that is less. The contact angle follows from it by the Young–Dupré equation.", "method": "r²SCAN+rVV10 with PAW at 450 eV, in the DFT code. The learned potential PET-MAD searched for the face's reconstruction and the film's placing, and DFT relaxed the lowest that it found, with the ceramic's lower half held and the film's outer layers rigid. There is no dipole correction. Each material's crystal and surface energy, and an insulator's band edges, were calculated once beforehand, and aren't among this design's timed runs.", "check_against_measurements": {"summary": "The work of adhesion was compared with published wetting, mostly read at second hand (Samsonov 1980, Xiao 1996, Nicholas 1998, Frage 2002, and others). Nearly all is of liquid drops, whose works were divided by 0.78, the median ratio of the liquids' measured tensions to the calculated surface energies. Only six pairs on these crystals were scored, too few for a verdict. Changes between Ag, Cu, Co and Ni on TiN were 0.89 J/m² off, against 1.68 for predicting none. The one change of substrate was 2.7 J/m² off, against a single doubtful angle for Co on ZrN, so the least change is supported only for a change of metal. On TiN and TiC, Ag, Cu, Co and Sn came out 0.5 to 1.2 J/m² too high. Pairs that reacted in the laboratory or were disputed were left out, though some are allowed here, such as Co on TiC. The angle was not scored, and the height is unchecked. Those six are all on the rock salt structure. Two that were found later, Cu on Mo₂C and Ag on Ti₂SnC, were missed by 0.1 and 0.2 J/m². The second was calculated to wet fully, so its value is just twice silver's surface energy. The other structures are unchecked, as are films of Sb, Bi and compounds.", "properties": {"work of adhesion": {"bar": "missed, with an error in a change of 1.30 J/m² where at most 0.45 was allowed, on 4 independent changes where 8 were needed", "least_change_taken_as_resolved": "1.5 J/m²"}}}, "warnings": ["PET-MAD has no spin and distorts iron films, so this placing is little better than random. A defect left in the film can lower the work by about 0.25 J/m².", "The pair was screened for reactions by a potential with no spin, which can miss this metal's."], "work_of_adhesion_J_per_m2": 4.55, "work_to_part_J_per_m2": 4.55, "work_to_part_before_sides_relax_J_per_m2": 5.1, "work_to_part_by_PET_MAD_J_per_m2": 5.65, "given_back_as_sides_relax_J_per_m2": {"film": 0.05, "ceramic": 0.49}, "contact_angle_degrees": 53, "metal_surface_energy_J_per_m2": 2.84, "ceramic_surface_energy_mean_of_both_faces_J_per_m2": 3.48, "first_layer_above_highest_ceramic_atom_angstrom": 1.63, "first_layer_to_nearest_ceramic_atom": {"Fe–Nb": {"least_angstrom": 2.5, "mean_angstrom": 2.6, "film_atoms": 10, "film_atoms_near_the_least": 10, "near_means_within_angstrom": 0.35}, "Fe–C": {"least_angstrom": 2.08, "mean_angstrom": 2.19, "film_atoms": 10, "film_atoms_near_the_least": 10, "near_means_within_angstrom": 0.35}}, "in_the_top_angstrom_of_a_cell_of_the_bare_face": "1 C and 1 Nb", "area_angstrom2": 56.6, "film_principal_strains": [0.0315, -0.0469], "angle_as_laid_between_film_shortest_in_plane_bond_and_face_shortest_repeat_degrees": 0.0, "k_mesh": [5, 3, 1], "structure_relaxed_by_PET_MAD": {"cell_angstrom": [[3.165, 4.475, 0.0], [-9.494, 4.475, 0.0], [0.0, 0.0, 26.416]], "elements": ["Nb", "Nb", "Nb", "Nb", "C", "C", "C", "C", "Nb", "Nb", "Nb", "Nb", "C", "C", "C", "C", "Nb", "Nb", "Nb", "Nb", "C", "C", "C", "C", "Nb", "Nb", "Nb", "Nb", "C", "C", "C", "C", "Nb", "Nb", "Nb", "Nb", "C", "C", "C", "C", "Nb", "Nb", "Nb", "Nb", "C", "C", "C", "C", "Fe", "Fe", "Fe", "Fe", "Fe", "Fe", "Fe", "Fe", "Fe", "Fe", "Fe", "Fe", "Fe", "Fe", "Fe", "Fe", "Fe", "Fe", "Fe", "Fe", "Fe", "Fe", "Fe", "Fe", "Fe", "Fe", "Fe", "Fe", "Fe", "Fe", "Fe", "Fe", "Fe", "Fe", "Fe", "Fe", "Fe", "Fe", "Fe", "Fe"], "positions_angstrom": [[-4.747, 6.713, 5.678], [-4.747, 2.238, 5.678], [1.582, 2.238, 5.678], [-1.582, 2.238, 5.678], [-4.747, 4.476, 5.5], [-1.582, 4.476, 5.5], [-7.911, 4.476, 5.5], [1.582, 4.476, 5.5], [-6.329, 4.476, 6.98], [-3.165, 4.476, 6.98], [-0.0, 0.0, 6.98], [-0.0, 4.476, 6.98], [-6.329, 6.713, 7.043], [-3.164, 6.713, 7.043], [0.0, 2.238, 7.043], [-3.164, 2.238, 7.043], [-4.747, 6.713, 8.652], [-4.747, 2.238, 8.652], [1.582, 2.238, 8.652], [-1.582, 2.238, 8.652], [-4.747, 4.475, 8.652], [-1.582, 4.475, 8.652], [-7.911, 4.475, 8.652], [1.582, 4.475, 8.652], [-6.328, 4.476, 10.218], [-3.191, 4.485, 10.208], [0.018, -0.002, 10.195], [-0.003, 4.483, 10.174], [-6.303, 6.713, 10.298], [-3.179, 6.712, 10.306], [0.006, 2.241, 10.268], [-3.17, 2.238, 10.272], [-4.758, 6.708, 11.942], [-4.769, 2.21, 11.884], [1.596, 2.27, 11.876], [-1.574, 2.246, 11.818], [-4.744, 4.459, 11.834], [-1.576, 4.465, 11.746], [-7.932, 4.485, 11.806], [1.575, 4.491, 11.735], [-6.356, 4.476, 13.241], [-3.109, 4.389, 13.235], [-0.057, 0.068, 13.218], [0.009, 4.48, 13.185], [-6.42, 6.748, 13.711], [-3.029, 6.652, 13.736], [0.108, 2.271, 13.693], [-3.213, 2.163, 13.785], [-6.034, 10.172, 15.371], [-2.78, 7.811, 15.316], [-3.431, 10.196, 15.371], [-4.763, 12.078, 14.875], [0.937, 5.641, 15.217], [-0.22, 7.76, 15.378], [-0.95, 10.254, 15.126], [-5.348, 7.753, 15.076], [2.172, 7.672, 15.06], [-1.572, 5.799, 14.905], [-6.589, 8.546, 16.992], [-2.983, 6.321, 17.088], [-4.075, 8.601, 17.06], [-4.762, 10.966, 17.096], [0.399, 4.019, 16.948], [-0.516, 6.268, 17.092], [-1.452, 8.704, 17.068], [-2.225, 10.976, 17.101], [2.113, 6.456, 17.107], [1.195, 8.716, 17.007], [-6.25, 10.125, 18.897], [-2.769, 7.887, 18.897], [-3.718, 10.125, 18.897], [-4.668, 12.363, 18.897], [0.712, 5.65, 18.897], [-0.237, 7.887, 18.897], [-1.187, 10.125, 18.897], [-5.3, 7.887, 18.897], [2.294, 7.887, 18.897], [-1.82, 5.65, 18.897], [-7.041, 9.006, 20.916], [-3.56, 6.768, 20.916], [-4.509, 9.006, 20.916], [-5.459, 11.244, 20.916], [-0.079, 4.531, 20.916], [-1.028, 6.768, 20.916], [-1.978, 9.006, 20.916], [-2.927, 11.244, 20.916], [1.503, 6.768, 20.916], [0.554, 9.006, 20.916]]}, "structure_relaxed_by_DFT": {"cell_angstrom": [[3.165, 4.475, 0.0], [-9.494, 4.475, 0.0], [0.0, 0.0, 26.416]], "elements": ["Nb", "Nb", "Nb", "Nb", "C", "C", "C", "C", "Nb", "Nb", "Nb", "Nb", "C", "C", "C", "C", "Nb", "Nb", "Nb", "Nb", "C", "C", "C", "C", "Nb", "Nb", "Nb", "Nb", "C", "C", "C", "C", "Nb", "Nb", "Nb", "Nb", "C", "C", "C", "C", "Nb", "Nb", "Nb", "Nb", "C", "C", "C", "C", "Fe", "Fe", "Fe", "Fe", "Fe", "Fe", "Fe", "Fe", "Fe", "Fe", "Fe", "Fe", "Fe", "Fe", "Fe", "Fe", "Fe", "Fe", "Fe", "Fe", "Fe", "Fe", "Fe", "Fe", "Fe", "Fe", "Fe", "Fe", "Fe", "Fe", "Fe", "Fe", "Fe", "Fe", "Fe", "Fe", "Fe", "Fe", "Fe", "Fe"], "positions_angstrom": [[-4.747, 6.713, 5.678], [-4.747, 2.238, 5.678], [1.582, 2.238, 5.678], [-1.582, 2.238, 5.678], [-4.747, 4.476, 5.5], [-1.582, 4.476, 5.5], [-7.911, 4.476, 5.5], [1.582, 4.476, 5.5], [-6.329, 4.476, 6.98], [-3.165, 4.476, 6.98], [-0.0, 0.0, 6.98], [-0.0, 4.476, 6.98], [-6.329, 6.713, 7.043], [-3.164, 6.713, 7.043], [0.0, 2.238, 7.043], [-3.164, 2.238, 7.043], [-4.747, 6.713, 8.652], [-4.747, 2.238, 8.652], [1.582, 2.238, 8.652], [-1.582, 2.238, 8.652], [-4.747, 4.475, 8.652], [-1.582, 4.475, 8.652], [-7.911, 4.475, 8.652], [1.582, 4.475, 8.652], [-6.328, 4.473, 10.248], [-3.173, 4.482, 10.237], [0.008, -0.008, 10.233], [-0.001, 4.473, 10.222], [-6.322, 6.712, 10.257], [-3.17, 6.711, 10.257], [0.003, 2.237, 10.24], [-3.17, 2.235, 10.242], [-4.75, 6.708, 11.931], [-4.754, 2.217, 11.877], [1.585, 2.253, 11.884], [-1.585, 2.234, 11.817], [-4.74, 4.467, 11.807], [-1.577, 4.467, 11.758], [-7.919, 4.477, 11.802], [1.577, 4.476, 11.756], [-6.332, 4.468, 13.214], [-3.131, 4.42, 13.198], [-0.032, 0.04, 13.193], [0.002, 4.471, 13.171], [-6.342, 6.738, 13.683], [-3.166, 6.668, 13.703], [0.032, 2.266, 13.65], [-3.162, 2.191, 13.645], [-6.124, 10.075, 15.428], [-2.647, 7.765, 15.396], [-3.62, 10.06, 15.413], [-4.597, 12.222, 15.18], [0.852, 5.568, 15.336], [-0.151, 7.736, 15.421], [-1.092, 10.038, 15.306], [-5.177, 7.77, 15.264], [2.35, 7.769, 15.322], [-1.706, 5.58, 15.232], [-6.942, 8.881, 17.352], [-3.451, 6.649, 17.382], [-4.405, 8.885, 17.377], [-5.336, 11.152, 17.383], [0.03, 4.42, 17.362], [-0.924, 6.641, 17.385], [-1.863, 8.904, 17.384], [-2.806, 11.147, 17.381], [1.617, 6.656, 17.386], [0.673, 8.904, 17.368], [-6.137, 10.01, 19.417], [-2.656, 7.773, 19.417], [-3.605, 10.01, 19.417], [-4.554, 12.248, 19.417], [0.825, 5.535, 19.417], [-0.124, 7.773, 19.417], [-1.073, 10.01, 19.417], [-5.187, 7.773, 19.417], [2.408, 7.773, 19.417], [-1.706, 5.535, 19.417], [-6.928, 8.892, 21.436], [-3.447, 6.654, 21.436], [-4.396, 8.892, 21.436], [-5.346, 11.129, 21.436], [0.034, 4.416, 21.436], [-0.915, 6.654, 21.436], [-1.864, 8.892, 21.436], [-2.814, 11.129, 21.436], [1.616, 6.654, 21.436], [0.667, 8.892, 21.436]]}, "notes_on_the_results": {"warnings": ["The ceramic's top, from which the height is taken, is at its highest C, and 0.31 Å above the bare face's. Of the atoms in its outer 1 Å, 4 of 4 C have risen by 0.26 to 0.31 Å. The rest have kept their heights within 0.1 Å."]}, "run_times": ["search of a film's placings with PET-MAD (88 atoms): 107 s on 16 vCPUs (AMD EPYC).", "r²SCAN+rVV10 relaxation of a slab, 5 runs (40 to 88 atoms): 62 to 2,126 s each on 16 vCPUs (AMD EPYC)."]}